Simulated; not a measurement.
{"material": "amorphous SiO₂/largely crystalline HfO₂ with an oxide layer of 75% Ti and 25% Ce", "family": "dipole layers between amorphous silica and largely crystalline hafnia", "design": {"dopant": "Ti", "codopant": "Ce", "share": 25}, "added_cations_1e14_per_cm2": {"Ce": 1.81, "Ti": 5.44}, "method": "Learned potentials made this structure. NEP89 quenched the two films, and PET-MAD relaxed them, and then, with every mass set to 25 u, melted the middle of the stack at 5000 K, held it at 3200 K for 4.5 ps, cooled it to 1400 K in 9 ps and then to 100 K, and relaxed it. r²SCAN at 500 eV (PAW, Γ point, dipole correction) then relaxed it for up to 12 steps, towards 0.12 eV/Å. Atoms tagged 0 stayed where the potentials put them, and those tagged 2 moved as one body. The undoped stacks' and crystalline oxides' values were calculated beforehand in the DFT code, with the same PAW files. A threshold shift is the vacuum step of a blank, which is the same stack with a layer of HfO₂, less this stack's.", "check_against_measurements": "This method missed its check: for six elements, differences between mean shifts were 0.32 V off, where 0.25 was allowed and predicting no change gives 0.44. That supports a large change's direction, and not its size. The other quantities are unchecked. No measured shift was compared for Ce. Measured with Ti alone, in other stacks: about +0.25 V for 1 nm of its oxide (Maeng et al., Applied Physics Letters 96, 082905, 2010).", "limits": "There is no silicon channel, gate metal or fixed charge, and the layer was put at the interface by hand. The potentials have no explicit long-range electrostatics. PET-MAD's energies favour large dipoles more than r²SCAN's do, so it probably exaggerates differences between layers. The slab's free faces can set its gap. The melt's height is fixed by an assumed volume for each oxide, which the added thickness mostly repeats.", "note": "This is one small glass. Its step scatters from glass to glass by 0.6 to 1.2 V, depending on the layer, so only the mean of many is a prediction. A state's shares are as the DFT code divides it among the atoms, and another division would give other shares.", "zero_of_the_shifts": "The blank only adds HfO₂ to HfO₂, which should shift nothing, yet its vacuum step lies 0.26 ± 0.05 V from that of the stack with no layer, for an unknown cause. So the zero of these shifts is unsure by about that much, and those from the blank were mostly more negative than the measured ones.", "threshold_shift_of_all_cells_V": {"mean": -0.278, "standard_error": 0.061, "cells": 122, "mean_from_the_stack_with_no_layer": -0.015}, "r2SCAN": {"vacuum_step_hafnia_less_silica_eV": -1.959, "slab_gap_eV": 1.998, "highest_filled_state_shares": {"O": 0.95, "Si": 0.0, "Hf": 0.04, "Ti": 0.0, "Ce": 0.01}, "lowest_empty_state_shares": {"O": 0.05, "Si": 0.0, "Hf": 0.01, "Ti": 0.0, "Ce": 0.94}, "threshold_shift_V": 0.544, "largest_force_left_eV_per_angstrom": 0.262, "dopants": {"Ce": {"effective_coordination_number": 6.22, "oxygen_bond_angstrom": 2.296, "share_of_its_oxygens_on_Si": 0.08, "share_of_its_oxygens_on_Hf": 0.75}, "Ti": {"effective_coordination_number": 4.51, "oxygen_bond_angstrom": 1.878, "share_of_its_oxygens_on_Si": 0.31, "share_of_its_oxygens_on_Hf": 0.69}}, "Si_O_Si_bridges": 44, "oxygens_on_one_Si": 8, "O_O_bonds": 0}, "structure_from_the_learned_potentials": {"cell_angstrom": [10.5, 10.5, 29.0], "elements": "O O O O O Si Si O Si Si Si O Si Si O O O Si O Si Si O O Si Si Si O O O O O Si O O O O O O O O Si O O O Si O O O O O O O O Si O O O Si Si O Si Si Si O Si O Si O O O O O Hf O O O Hf O Hf O O O O O O O Hf O O O Hf Hf O O O O Hf O O O O O O Hf Hf O Hf O Hf O O Hf O O Hf Hf O O Hf O Hf O Hf O Hf O Hf O O Hf O Hf O O Hf O O O O O O O Hf Hf O Ti Ce O O Ti O Ti O O Ce Ti O O O O Ti O O O O O O Ti", "tags": "101011000000111100101101001100010011001110100001010111001011010010110110211222221212112212212221212111111112222111222112211211122212121221211211111111111111111111111111", "positions_angstrom": [[0.801, 6.279, 12.463], [6.463, 9.793, 5.254], [1.386, 7.752, 18.062], [7.145, 3.904, 5.635], [3.471, 0.16, 14.36], [9.129, 0.932, 8.902], [5.062, 9.721, 6.092], [4.737, 3.018, 6.178], [2.286, 0.317, 6.171], [1.471, 7.931, 7.44], [6.609, 5.971, 8.527], [3.157, 4.156, 7.908], [2.24, 6.348, 11.67], [8.486, 6.114, 10.74], [1.382, 8.265, 9.022], [6.937, 0.95, 11.406], [5.326, 6.929, 8.152], [5.747, 4.28, 6.369], [2.72, 7.836, 11.142], [3.699, 2.698, 7.368], [9.615, 9.011, 10.842], [4.414, 1.517, 11.253], [3.79, 0.089, 5.535], [4.235, 6.436, 14.079], [8.681, 3.822, 6.202], [6.807, 9.943, 8.521], [9.442, 10.039, 9.624], [5.78, 1.155, 13.648], [4.597, 8.189, 5.982], [6.177, 4.528, 7.92], [0.676, 4.201, 8.546], [3.542, 1.468, 9.895], [8.748, 3.639, 7.822], [8.982, 10.395, 5.315], [9.385, 2.673, 15.936], [6.978, 6.057, 10.098], [1.889, 9.407, 6.883], [8.011, 6.479, 7.806], [9.654, 2.231, 9.73], [7.519, 0.925, 8.672], [2.157, 4.125, 9.244], [4.516, 2.015, 8.586], [5.929, 3.404, 12.278], [9.978, 0.842, 7.531], [9.97, 1.032, 5.915], [5.452, 10.163, 7.631], [8.366, 7.775, 5.492], [2.389, 2.644, 9.932], [2.732, 6.909, 7.188], [0.651, 9.295, 11.29], [0.962, 0.732, 5.307], [9.295, 5.321, 15.157], [2.811, 10.436, 9.946], [1.963, 9.045, 10.333], [9.45, 2.54, 5.556], [2.49, 1.681, 7.045], [8.456, 5.928, 12.353], [7.912, 9.303, 5.833], [6.949, 9.812, 11.5], [6.617, 9.265, 9.968], [9.066, 6.73, 6.546], [5.894, 4.172, 13.712], [4.341, 6.862, 6.843], [4.889, 5.607, 5.938], [5.75, 1.783, 12.149], [9.337, 5.275, 5.865], [9.722, 3.728, 9.098], [5.862, 9.237, 12.532], [0.046, 7.358, 6.877], [2.322, 5.289, 10.387], [9.272, 4.821, 10.174], [7.828, 9.237, 7.466], [9.639, 9.452, 22.206], [3.89, 7.529, 17.871], [9.127, 9.756, 16.18], [0.252, 0.702, 21.927], [6.971, 7.702, 23.297], [5.82, 2.452, 23.736], [4.38, 2.45, 22.217], [3.011, 9.443, 23.679], [9.263, 9.474, 19.923], [0.567, 5.952, 23.742], [3.313, 5.968, 12.831], [5.82, 5.955, 23.736], [6.809, 5.258, 16.995], [9.373, 2.518, 20.09], [6.972, 4.202, 23.302], [3.01, 5.947, 23.69], [4.191, 9.195, 20.104], [0.253, 4.2, 21.93], [9.637, 2.452, 22.209], [2.69, 7.711, 19.639], [2.974, 0.7, 21.731], [5.5, 4.2, 21.921], [3.011, 2.442, 23.695], [6.424, 7.908, 18.22], [9.638, 5.952, 22.205], [4.113, 2.473, 19.922], [0.568, 2.449, 23.746], [0.65, 1.079, 14.568], [6.839, 2.622, 19.513], [1.641, 9.543, 19.732], [9.314, 7.479, 18.026], [5.285, 2.149, 18.102], [0.281, 5.956, 18.024], [4.035, 7.986, 14.547], [2.58, 7.555, 16.259], [5.501, 7.698, 21.911], [4.383, 5.948, 22.216], [2.977, 7.688, 21.731], [8.259, 2.456, 23.674], [8.062, 7.68, 19.584], [4.18, 0.365, 18.302], [4.137, 5.934, 19.996], [1.72, 7.697, 23.316], [1.718, 4.197, 23.322], [8.228, 4.202, 21.717], [1.133, 6.236, 16.216], [5.412, 6.066, 18.228], [8.227, 0.706, 21.717], [6.968, 0.703, 23.3], [9.34, 5.96, 20.098], [2.653, 0.736, 19.592], [8.259, 9.453, 23.667], [2.794, 4.204, 19.542], [1.597, 5.914, 19.683], [7.974, 0.772, 19.646], [2.975, 4.19, 21.738], [0.569, 9.45, 23.744], [4.384, 9.448, 22.208], [6.599, 0.438, 18.11], [1.72, 0.698, 23.318], [1.42, 4.105, 17.955], [0.256, 7.703, 21.922], [8.063, 4.273, 19.662], [5.82, 9.452, 23.73], [8.26, 5.956, 23.669], [1.39, 1.039, 17.753], [8.23, 7.7, 21.715], [6.785, 9.523, 20.094], [6.791, 2.601, 16.748], [5.498, 0.702, 21.915], [0.118, 2.568, 18.4], [2.304, 0.837, 15.715], [1.88, 3.179, 15.35], [0.202, 2.778, 14.668], [10.482, 9.501, 17.796], [9.286, 4.278, 18.016], [3.828, 2.128, 16.592], [8.02, 4.242, 16.067], [8.465, 9.372, 11.938], [9.873, 5.455, 13.386], [1.548, 2.473, 19.874], [9.219, 1.002, 18.079], [7.758, 0.771, 15.976], [5.534, 9.448, 18.785], [5.686, 5.796, 13.724], [6.808, 5.854, 19.673], [9.296, 7.48, 10.38], [4.245, 4.285, 17.884], [5.106, 9.923, 14.12], [6.119, 9.891, 15.593], [1.82, 9.414, 16.156], [4.598, 3.612, 14.552], [7.272, 3.832, 14.46], [10.292, 3.715, 13.159], [3.694, 5.796, 15.541], [3.492, 3.84, 15.931]]}, "structure_after_r2SCAN": {"cell_angstrom": [10.5, 10.5, 29.0], "elements": "O O O O O Si Si O Si Si Si O Si Si O O O Si O Si Si O O Si Si Si O O O O O Si O O O O O O O O Si O O O Si O O O O O O O O Si O O O Si Si O Si Si Si O Si O Si O O O O O Hf O O O Hf O Hf O O O O O O O Hf O O O Hf Hf O O O O Hf O O O O O O Hf Hf O Hf O Hf O O Hf O O Hf Hf O O Hf O Hf O Hf O Hf O Hf O O Hf O Hf O O Hf O O O O O O O Hf Hf O Ti Ce O O Ti O Ti O O Ce Ti O O O O Ti O O O O O O Ti", "tags": "101011000000111100101101001100010011001110100001010111001011010010110110211222221212112212212221212111111112222111222112211211122212121221211211111111111111111111111111", "positions_angstrom": [[0.854, 6.498, 12.269], [6.463, 9.793, 5.254], [1.118, 7.52, 17.182], [7.145, 3.904, 5.635], [3.305, 0.12, 13.73], [9.136, 0.94, 8.904], [5.062, 9.721, 6.092], [4.737, 3.018, 6.178], [2.286, 0.317, 6.171], [1.471, 7.931, 7.44], [6.609, 5.971, 8.527], [3.157, 4.156, 7.908], [2.271, 6.417, 11.474], [8.553, 6.151, 10.725], [1.371, 8.27, 9.017], [7.056, 0.846, 11.37], [5.326, 6.929, 8.152], [5.747, 4.28, 6.369], [2.848, 7.896, 11.042], [3.699, 2.698, 7.368], [9.695, 8.976, 10.784], [4.477, 1.376, 11.178], [3.79, 0.089, 5.535], [4.271, 6.367, 13.716], [8.681, 3.822, 6.202], [6.807, 9.943, 8.521], [9.478, 10.059, 9.63], [5.81, 1.074, 13.529], [4.597, 8.189, 5.982], [6.177, 4.528, 7.92], [0.676, 4.201, 8.546], [3.545, 1.472, 9.863], [8.748, 3.639, 7.822], [8.982, 10.395, 5.315], [9.315, 2.58, 15.516], [7.024, 6.064, 10.104], [1.889, 9.407, 6.883], [8.011, 6.479, 7.806], [9.664, 2.237, 9.733], [7.521, 0.919, 8.695], [2.157, 4.13, 9.208], [4.516, 2.015, 8.586], [6.032, 3.313, 11.961], [9.978, 0.842, 7.531], [9.97, 1.032, 5.915], [5.452, 10.163, 7.631], [8.366, 7.775, 5.492], [2.437, 2.691, 9.975], [2.732, 6.909, 7.188], [0.712, 9.29, 11.272], [0.962, 0.732, 5.307], [9.196, 5.344, 15.223], [2.786, 10.472, 9.863], [2.0, 9.076, 10.281], [9.45, 2.54, 5.556], [2.49, 1.681, 7.045], [8.632, 6.15, 12.362], [7.912, 9.303, 5.833], [7.048, 9.708, 11.428], [6.658, 9.19, 9.924], [9.066, 6.73, 6.546], [5.937, 4.196, 13.315], [4.341, 6.862, 6.843], [4.889, 5.607, 5.938], [5.827, 1.692, 12.011], [9.337, 5.275, 5.865], [9.72, 3.733, 9.099], [5.943, 9.114, 12.419], [0.046, 7.358, 6.877], [2.308, 5.38, 10.219], [9.275, 4.809, 10.196], [7.828, 9.237, 7.466], [9.232, 9.357, 21.509], [3.628, 7.607, 17.278], [8.843, 9.64, 15.467], [-0.155, 0.608, 21.23], [6.564, 7.607, 22.6], [5.412, 2.357, 23.039], [3.973, 2.356, 21.52], [2.604, 9.349, 22.982], [8.907, 9.363, 19.241], [0.16, 5.858, 23.045], [3.316, 5.807, 12.558], [5.413, 5.861, 23.039], [6.668, 4.921, 16.918], [9.002, 2.384, 19.392], [6.565, 4.108, 22.605], [2.603, 5.852, 22.993], [3.775, 9.165, 19.401], [-0.154, 4.106, 21.233], [9.23, 2.358, 21.512], [2.285, 7.581, 18.924], [2.567, 0.606, 21.034], [5.093, 4.106, 21.223], [2.604, 2.348, 22.998], [6.155, 7.749, 17.494], [9.231, 5.858, 21.508], [3.738, 2.339, 19.245], [0.161, 2.355, 23.049], [0.476, 1.065, 13.892], [6.479, 2.512, 18.919], [1.246, 9.406, 18.9], [9.07, 7.375, 17.355], [4.99, 2.058, 17.539], [-0.057, 5.825, 16.915], [3.936, 7.934, 14.03], [2.403, 7.583, 15.553], [5.094, 7.604, 21.214], [3.976, 5.854, 21.519], [2.57, 7.594, 21.034], [7.852, 2.361, 22.977], [7.726, 7.577, 18.903], [3.841, 0.29, 17.587], [3.707, 5.87, 19.298], [1.313, 7.603, 22.618], [1.311, 4.102, 22.625], [7.82, 4.107, 21.02], [0.935, 6.3, 15.043], [5.065, 5.999, 17.684], [7.82, 0.612, 21.02], [6.561, 0.608, 22.603], [8.869, 5.878, 19.448], [2.326, 0.619, 18.889], [7.852, 9.358, 22.97], [2.36, 4.13, 18.835], [1.176, 5.799, 18.891], [7.644, 0.662, 18.98], [2.568, 4.095, 21.041], [0.162, 9.355, 23.046], [3.977, 9.354, 21.511], [6.266, 0.368, 17.481], [1.313, 0.604, 22.621], [1.13, 4.019, 17.113], [-0.152, 7.608, 21.224], [7.621, 4.267, 18.962], [5.413, 9.357, 23.032], [7.852, 5.861, 22.972], [1.113, 0.953, 17.043], [7.822, 7.605, 21.017], [6.392, 9.377, 19.35], [6.626, 2.487, 16.186], [5.091, 0.608, 21.218], [-0.245, 2.446, 17.697], [2.103, 0.813, 15.07], [1.77, 3.12, 14.689], [0.052, 2.756, 14.152], [10.199, 9.373, 17.115], [9.06, 4.162, 17.49], [3.665, 2.061, 15.905], [7.88, 4.066, 15.782], [8.542, 9.266, 11.901], [10.074, 5.763, 13.425], [1.201, 2.394, 19.145], [8.921, 0.822, 17.417], [7.436, 0.63, 15.399], [5.155, 9.315, 18.009], [5.744, 5.826, 13.326], [6.339, 5.856, 19.213], [9.366, 7.478, 10.241], [3.951, 4.162, 17.297], [4.887, 9.771, 13.789], [5.644, 9.69, 15.372], [1.623, 9.386, 15.478], [4.595, 3.66, 14.083], [7.318, 3.922, 14.069], [10.282, 4.06, 12.918], [3.756, 5.803, 15.214], [3.353, 3.783, 15.371]]}, "run_times": ["melt and quench of 2 cells with the learned potential PET-MAD, 64 runs (168 atoms): 2,931 to 5,860 s each on 4 vCPUs (AMD EPYC).", "r²SCAN relaxation, 128 runs (168 atoms): 215 to 11,271 s each on 16 vCPUs (AMD EPYC, Intel Xeon).", "HSE06 single point, 4 runs (168 atoms): 455 to 694 s each on 16 vCPUs (AMD EPYC)."]}